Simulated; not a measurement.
{"formula": "Ag3Zn4In", "space_group": "Pmma", "property": "plasma frequency and Fermi velocity", "method": {"name": "r²SCAN", "program": "The DFT code and BoltzTraP2 26.3.1", "known_error": "In our tests on 28 metals, its plasma frequencies missed the measured ones by 13% in the median and were mostly too high, most of all in the magnets Fe and FeSn, at 1.7 and 2.6 times the measured."}, "notes": ["BoltzTraP2 interpolated the bands from 6384 irreducible k-points. The sums over the Fermi surface are at 300 K, without spin–orbit coupling. The plasma frequency is Drude's, unscreened. All electrons are taken to have one mean free path λ, which isn't calculated. Correlations that make electrons heavier are left out."], "values": {"plasma_frequency_eV": 7.53, "rms_fermi_velocity_1e5_m_per_s": 12.5, "resistivity_times_mean_free_path_1e-16_ohm_m2": 11.3, "lowest_plasma_frequency_eV": 7.25, "highest_plasma_frequency_eV": 7.96, "resistivity_times_mean_free_path_along_best_axis_1e-16_ohm_m2": 10.7, "resistivity_times_mean_free_path_along_worst_axis_1e-16_ohm_m2": 11.8}, "structure": {"cell": {"a": 9.055, "b": 5.811, "c": 4.997}, "sites": [["Ag", "2a", 0, 0, 0], ["Ag", "2e", 0.25, 0, 0.3422], ["Ag", "2f", 0.25, 0.5, 0.3638], ["Zn", "4h", 0, 0.2373, 0.5], ["Zn", "4k", 0.25, 0.2336, 0.826], ["In", "2b", 0, 0.5, 0]], "relaxed_in": "r²SCAN", "starting_structure": "a calculated one from the Alexandria database"}, "ground_state": {"method": "r²SCAN", "program": "dft", "energy_above_hull_meV_per_atom": 67, "magnetic_order": "none"}, "notes_on_the_results": {"notes": ["The plasma frequency is 7.96 eV along a, 7.37 along b and 7.25 along c, with a root mean square of 7.53. On their own k-mesh, these sums have 0.23 states per eV and atom at the Fermi level.", "The resistivity times λ is 10.7 × 10⁻¹⁶ Ω m² along a, 11.6 along b and 11.8 along c, with a harmonic mean of 11.3."]}, "run_times": {"this_property": ["r²SCAN single point with band energies, 20 runs (16 atoms, 180 k-points): from 27 s (bands at 60 k-points) to 97 s (bands at 782 k-points) on 16 vCPUs (Intel Xeon), summing to 19 min.", "BoltzTraP2, band interpolation and Boltzmann transport, 5 runs (16 atoms): from 10 s (6 bands, 60 irreducible k-points) to 44 s (7 bands, 2,345 irreducible k-points) on 4 vCPUs (AMD EPYC), summing to 94 s.", "BoltzTraP2, band interpolation and Boltzmann transport (16 atoms, 7 bands, 6,384 irreducible k-points): 2.3 min on 32 vCPUs (AMD EPYC).", "Together these used 6.5 vCPU-hours."]}}